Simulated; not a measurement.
{"molecule": "POCl2", "what": "The cross section and rate for the ionisation of dichlorooxophosphorus by electrons, with its polarisability, in the gas", "formula": "Cl2OP", "about": "Each species is calculated as one molecule in vacuum, in its lowest form found. Molecules are chosen to fill series, and some have never been made.", "series": ["The ions of MOCl2, in the gas", "The ions of P(O)X2, in the gas", "The ions of POClₙ, in the gas"], "method": {"structure": "The lowest form found of the neutral, a doublet, from starts that the learned potential OrbMol-v2 proposed. It was relaxed in ωB97X-D3(BJ), in PySCF.", "cross_section": "The binary-encounter-Bethe (BEB) model of Kim and Rudd (Phys. Rev. A 50, 3954), a formula with no fitted constant, on the binding and kinetic energies of Hartree–Fock orbitals from PySCF 2.15.1. Those are in def2-TZVP. The level with the largest share (93%) of the orbital that ωB97X-D3(BJ)'s ion lacks is moved to ωB97M-V's vertical ionisation energy, as is any that lies above that, and the others keep Hartree–Fock's energies, which are often too deep. The rates depend strongly on those levels, so they're rougher than the peak. It's the total over all the ions that a collision gives, but leaves out excitation followed by autoionisation. Orbitals of like energies are listed together. Atoms beyond Ne have that basis uncontracted, and SBKJC core potentials, after Huo and Kim (Chem. Phys. Lett. 319, 576). Ionisation from those cores is left out.", "on_G₀W₀'s_levels": "The same sum, on ωB97X-D3(BJ)'s orbitals in that basis, with their binding energies from PySCF's G₀W₀ (density-fitted, by analytic continuation), and with no level moved. Each estimates a band of the photoelectron spectrum, without spin–orbit coupling, though beyond about 20 eV a real band often breaks up into satellites. Levels that DFT puts deeper than 40 eV only keep DFT's energies, and are marked so. A level's make-up is Löwdin's, in the free atoms' orbitals. Each spin has levels of its own, which only roughly stand for the ion's multiplets.", "dipole_and_polarisability": "ωB97M-V without its VV10 term, in PySCF, with all electrons in x2c-TZVPPall and diffuse functions. The polarisability is the electronic part alone, from the dipole in small static fields."}, "checks_against_measurements": ["On 13 measured peak cross sections of main-group molecules (etchants, CO2 and halides of Si, Ga, Ge and Sn), BEB on Hartree–Fock's levels is off by a mean of 1.54 Å² (20.6%), and it misses the limits that were set beforehand (20% in values, 50% in their differences, and 85% of those with the right sign). Its mean signed error is -9.8%, and its largest is 3.71 Å². Its differences between related molecules are 38% off, and 10 of the 11 that are clearly not zero have the right sign. On those 13, BEB on G₀W₀'s levels is off by 22.7%, and misses the limits too. On 7 more (alcohols, oxides of nitrogen and C2H2), which are too few to judge, the two are off by 12.5% and 20.6%, or 16.1% and 19.5% with a rough value for SiMe4.", "The rates, and the cross sections away from the peak, aren't checked.", "On 240 measured photoelectron bands up to 20 eV, of 50 small closed-shell molecules with no metal (matched in order), G₀W₀ is off by a mean of 0.24 eV (1.6%) and at most 1.0 eV, which passes the limit of 3% that was set beforehand. On 58 measured first bands of closed shells, many with heavy atoms, G₀W₀ is off by a mean of 0.15 eV (1.3%) and at most 0.5 eV, which passes the limit of 3% that was set beforehand. Radicals' aren't checked.", "On 16 measured polarisabilities (of hydrides, halides, three metallocenes and OsO4), ωB97M-V is off by a mean of 0.31 Å³ (3.6%), which passes the limit of 6% that was set beforehand, as do its trends. It had no case like this one, so this counts as unchecked."], "vertical_ionisation_energy_eV": {"ωB97M-V": 10.04, "PBE0-D3(BJ)": 10.17, "r²SCAN-D4": 10.09, "B2GP-PLYP-D3(BJ)": 10.03, "CCSD(T)": 9.98}, "Hartree–Fock_orbitals_[binding_eV,kinetic_eV,electrons]": [[11.5, 32.4, 1, "moved to the ionisation energy"], [13.0, 41.0, 1], [13.1, 36.7, 1], [13.2, 33.0, 1], [13.6, 30.2, 2], [14.0, 32.7, 1], [14.0, 36.1, 1], [14.4, 27.5, 1], [14.6, 37.4, 1], [14.9, 28.2, 1], [15.4, 25.4, 1], [16.5, 45.4, 1], [16.9, 37.2, 1], [17.1, 28.3, 1], [17.5, 46.4, 1], [17.6, 27.4, 1], [20.7, 28.8, 1], [22.1, 26.3, 1], [30.9, 15.1, 2], [32.0, 17.0, 2], [36.6, 63.3, 1], [37.6, 66.8, 1], [559.8, 794.5, 2]], "BEB_cross_section_Å²": {"12 eV": 0.13, "15 eV": 0.68, "20 eV": 2.71, "30 eV": 5.9, "50 eV": 8.73, "70 eV": 9.46, "100 eV": 9.34, "200 eV": 7.51, "500 eV": 4.43, "1000 eV": 2.69}, "its_peak": {"eV": 79, "Å²": 9.51}, "BEB_rate_coefficient_for_Maxwellian_electrons_m³_per_s": {"kT = 2 eV": {"value": 1.1e-16, "with_the_methods'_highest_and_lowest_ionisation_energies": [1.1e-16, 1.1e-16]}, "kT = 3 eV": {"value": 1.2e-15, "with_the_methods'_highest_and_lowest_ionisation_energies": [1.1e-15, 1.2e-15]}, "kT = 5 eV": {"value": 9.4e-15, "with_the_methods'_highest_and_lowest_ionisation_energies": [9.3e-15, 9.4e-15]}, "kT = 10 eV": {"value": 5.7e-14, "with_the_methods'_highest_and_lowest_ionisation_energies": [5.7e-14, 5.7e-14]}}, "on_G₀W₀'s_levels": {"G₀W₀_levels_[binding_eV,kinetic_eV,electrons,make-up]": [[10.3, 35.2, 1, "33% Cl 3p, 22% P 3p"], [12.2, 42.4, 2, "57% Cl 3p, 42% O 2p"], [12.4, 42.2, 1, "50% O 2p, 43% Cl 3p"], [12.8, 29.4, 2, "87% Cl 3p"], [12.9, 41.4, 1, "55% Cl 3p, 42% O 2p"], [13.1, 30.2, 1, "79% Cl 3p"], [13.5, 31.2, 2, "77% Cl 3p, 20% O 2p"], [13.8, 28.4, 1, "84% Cl 3p"], [14.6, 27.6, 1, "46% Cl 3p, 26% P 3p"], [15.1, 45.2, 1, "47% O 2p, 30% Cl 3p"], [15.2, 38.1, 1, "39% O 2p, 29% Cl 3p"], [15.6, 40.7, 1, "43% O 2p, 27% Cl 3p"], [16.0, 26.1, 1, "54% Cl 3p, 23% P 3p"], [16.3, 25.6, 1, "58% Cl 3p, 22% P 3p"], [19.1, 27.1, 1, "36% Cl 3p, 24% P 3s"], [19.7, 26.0, 1, "31% Cl 3p, 29% P 3s"], [26.3, 15.2, 2, "86% Cl 3s"], [27.2, 19.6, 2, "70% Cl 3s"], [31.5, 62.4, 2, "62% O 2s"], [523.4, 793.8, 2, "100% O 1s", "DFT's"]], "BEB_cross_section_Å²": {"12 eV": 0.0994, "15 eV": 1.02, "20 eV": 3.47, "30 eV": 7.02, "50 eV": 10.1, "70 eV": 10.8, "100 eV": 10.5, "200 eV": 8.36, "500 eV": 4.89, "1000 eV": 2.96}, "its_peak": {"eV": 76, "Å²": 10.8}, "BEB_rate_coefficient_for_Maxwellian_electrons_m³_per_s": {"kT = 2 eV": 1.4e-16, "kT = 3 eV": 1.5e-15, "kT = 5 eV": 1.2e-14, "kT = 10 eV": 6.9e-14}, "agreement": "Its first level, at 10.31 eV, is 3% above ωB97M-V's vertical ionisation energy. Its peak is 13% above that on Hartree–Fock's levels, and its rate at kT = 3 eV is 30% above theirs."}, "in_ωB97M-V": {"dipole_moment_D": 2.1, "mean_polarisability_Å³": 8.47}, "atoms_in_ωB97X-D3(BJ)_Å": "P 0.000 0.000 0.000; O -1.008 -0.337 -1.010; Cl -0.698 1.057 1.576; Cl 1.536 1.127 -0.677", "run_times": ["ωB97X-D3(BJ) relaxations of a neutral species, with its vibrations, and its single points in four functionals and with spin–orbit coupling, and its ions at that structure, its Hartree–Fock orbitals and its dipole in small fields, in PySCF (4 atoms): 193 s on 4 vCPUs (AMD EPYC).", "ωB97X-D3(BJ) single points of a neutral and its cation, with the neutral's Hartree–Fock orbitals and G0W0 levels, in PySCF (4 atoms): 49 s on 4 vCPUs (AMD EPYC)."]}